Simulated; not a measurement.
{"formula": "Ba5Ga6H2", "space_group": "P-3c1", "property": "relaxed structure and formation energy", "method": {"name": "r²SCAN", "program": "dft", "known_error": "On alloys and other crystals with few anions or none in our tests, it missed measured formation enthalpies by 0.05 eV per atom and volumes by 1.5% on average. Its competing phases and elements may have used any of our builds. Put on one zero, their energies agreed within 0.13 meV per atom in nine of ten, but about one magnetic run in fifty ended in another state."}, "notes": ["The hull is built from a list of measured and predicted phases of these elements, in the same method. Most of those were relaxed by a learned potential and then loosely by DFT, which in a few left the potential's cell as it was.", "A label such as Ba1 counts that element's sites, in the structure's order.", "The formation energy is relative to bcc Ba, α-Ga and H₂ molecules.", "Our list of phases has no other structure of this formula, so none was compared."], "caution": "Some of these results are doubtful; see the notes after them.", "values": {"formation_energy_eV_per_atom": -0.595, "energy_above_hull_meV_per_atom": 0, "cohesive_energy_eV_per_atom": 3.05, "band_gap_eV": 0.62, "gap_is_direct": false, "least_direct_gap_eV": 0.79, "density_g_per_cm3": 4.85, "volume_Å3_per_atom": 29.18, "magnetic_order": "none", "dimensions_of_bonding": 3, "is_polar": false, "nearest_neighbours_Å": {"Ba–H": 2.61, "Ga–Ga": 2.68}, "neighbours": {"Ba1": "1 H at 2.68 Å and 6 Ga (3 at 3.43 and 3 at 3.45 Å)", "Ba2": "2 H at 2.61 Å (128° apart) and 4 Ga (2 at 3.39 and 2 at 3.54 Å)", "Ga": "4 Ga (2 at 2.68 and 2 at 2.70 Å) and 4 Ba at 3.39 to 3.54 Å", "H": "4 Ba (3 at 2.61 and 1 at 2.68 Å) [HBa₄ tetrahedron, angles 105 to 114°]"}, "lowest_mixture_of_other_formulas": [{"formula": "Ba5Ga6", "space_group": "P6_3/mcm", "share_of_atoms": 0.423, "formation_energy_eV_per_atom": -0.515, "structure_is_from": "the Materials Project"}, {"formula": "BaGa2", "space_group": "P6/mmm", "share_of_atoms": 0.346, "formation_energy_eV_per_atom": -0.577, "structure_is_from": "the Materials Project"}, {"formula": "BaH2", "space_group": "Pnma", "share_of_atoms": 0.231, "formation_energy_eV_per_atom": -0.637, "structure_is_from": "the Materials Project"}], "energy_above_that_mixture_meV_per_atom": -31}, "structure": {"cell": {"a": 7.78, "c": 14.472}, "sites": [["Ba", "4d", "1/3", "2/3", 0.018], ["Ba", "6f", 0.3528, 0, 0.25], ["Ga", "12g", 0.0167, 0.2066, 0.9237], ["H", "4d", "1/3", "2/3", 0.2034]], "relaxed_in": "r²SCAN", "before_relaxation": {"source": "a calculated one from the Materials Project", "space_group": "P3c1", "cell": {"a": 7.807, "c": 14.468}, "sites": [["Ba", "2a", 0, 0, 0], ["Ba", "2b", "1/3", "2/3", 0.0325], ["Ba", "6d", 0.0228, 0.332, 0.2647], ["Ga", "6d", 0.4589, 0.1415, 0.591], ["Ga", "6d", 0.4738, 0.1256, 0.9356], ["H", "2a", 0, 0, 0.318], ["H", "2b", "1/3", "2/3", 0.2203]]}}, "notes_on_the_results": {"notes": ["DFT reaches this structure both by itself and after a learned potential has taken the relaxation's first steps. No distortion of lower symmetry was looked for, except any that an order of spins or orbitals brings, so the crystal may be unstable against one.", "With a gap as narrow as this crystal's, r²SCAN can put the wrong valley lowest, as it does in Ge.", "The crystal's relaxation began in space group P3c1 with 26 atoms in the primitive cell, and ended within 0.03 Å of the higher symmetry of space group P-3c1.", "The relaxed crystal is itself among the listed phases, one from the Materials Project, and the Materials Project or the COD lists a sample in that entry's space group, which needn't be the relaxed crystal's.", "No moments survive from a start with parallel spins.", "The band gap is indirect, from Γ to a point near k = (0.24, 0, 0). At their nearest, the two edges' k-points lie 0.22 Å⁻¹ apart. The least direct gap lies at a point near k = (0.14, 0, 0). Here k is in the reciprocal axes of the conventional cell.", "At its size, the gap in r²SCAN is typically 20 to 40% too narrow, by our tests, and can be under half the real one."]}, "run_times": {"relaxation_and_ground_state": ["The learned potential PET-MAD, first guess at the structure, which DFT may not use (26 atoms): 13 s on 4 vCPUs (AMD EPYC).", "r²SCAN single point, 2 runs (26 atoms, 18 k-points, spin-polarised): 38 to 40 s each on 4 vCPUs (AMD EPYC).", "r²SCAN single point (26 atoms, 75 k-points): 12 s on 16 vCPUs (AMD EPYC).", "r²SCAN relaxation, 2 runs (26 atoms): 17 s (18 k-points, 4 steps) and 25 s (36 k-points, 6 steps) on 16 vCPUs (AMD EPYC).", "r²SCAN single point with band energies, 3 runs (26 atoms, 36 k-points): from 14 s (bands at 15 k-points) to 22 s (bands at 34 k-points) on 16 vCPUs (AMD EPYC), summing to 57 s.", "Together these used 36 vCPU-minutes."]}}